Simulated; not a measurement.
{"formula": "AgSnSbSe3", "space_group": "P2_1/m", "property": "effective masses", "method": {"name": "r²SCAN+rVV10 without spin–orbit coupling or phonons, as the bare bands' conductivity masses, averaged over each edge's carriers at 300 K", "program": "The DFT code and BoltzTraP2 26.3.1", "known_error": "In our tests against HSE06 with spin–orbit coupling, r²SCAN's mean masses were 8% off for the electrons of 12 semiconductors and 13% off for the holes of nine, which were mostly too light."}, "notes": ["A carrier's mass is the harmonic mean over directions.", "The distance to the next band is the least at one k-point, among the states within 0.1 eV of the edge.", "Spin–orbit coupling on its heavy atoms can change the masses markedly.", "Coordinates of k are in the reciprocal axes of the conventional cell.", "The remaining notes are on the crystal's structure and ground state.", "r²SCAN+rVV10 puts Cu's and Ag's filled d levels too high, so such a compound's gap is typically 0.6 to 1.1 eV too narrow, and can close."], "structure": {"cell": {"a": 8.505, "b": 4.016, "c": 9.248, "beta": 100.44}, "sites": [["Ag", "2e", 0.0747, 0.25, 0.0951], ["Sn", "2e", 0.2102, 0.25, 0.7746], ["Sb", "2e", 0.6836, 0.25, 0.6278], ["Se", "2e", 0.1001, 0.25, 0.3839], ["Se", "2e", 0.5785, 0.25, 0.3384], ["Se", "2e", 0.74, 0.25, -0.0028]], "relaxed_in": "r²SCAN+rVV10", "starting_structure": "a calculated one from the Alexandria database"}, "values": {"electron_mass_mₑ": 0.28, "electron_masses_by_direction_mₑ": {"at 3° from [10−1]": 0.17, "along b": 0.35, "at 2° from [101]": 0.52}, "electron_density_of_states_mass_mₑ": 0.86, "effective_density_of_conduction_states_at_300_K_per_cm3": 2e+19, "conduction_bottom_at": "near k = (0.21, 0.4, 0.33)", "distance_to_the_next_conduction_band_eV": 0.26, "hole_mass_mₑ": 0.46, "hole_masses_by_direction_mₑ": {"along b": 0.37, "at 11° from [10−1]": 0.41, "at 6° from [101]": 0.69}, "hole_density_of_states_mass_mₑ": 1.2, "effective_density_of_valence_states_at_300_K_per_cm3": 3.1e+19, "valence_top_at": "near k = (0.17, 0.04, −0.23)", "distance_to_the_next_valence_band_eV": 0.4}, "ground_state": {"method": "r²SCAN+rVV10", "program": "dft", "energy_above_hull_meV_per_atom": 73, "magnetic_order": "none"}, "run_times": {"this_property": ["r²SCAN+rVV10 single point with band energies, 6 runs (12 atoms, 72 k-points): from 11 s (bands at 56 k-points) to 28 s (bands at 320 k-points) on 16 vCPUs (AMD EPYC), summing to 2.0 min.", "r²SCAN+rVV10 single point with band energies (12 atoms, 72 k-points, bands at 2 k-points): 17 s on 4 vCPUs (AMD EPYC).", "BoltzTraP2, band interpolation and Boltzmann transport (12 atoms, 4 bands, 752 irreducible k-points): 29 s on 4 vCPUs (AMD EPYC).", "Together these used 35 vCPU-minutes."]}}